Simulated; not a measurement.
{"formula": "V6WMo2", "space_group": "Fmmm", "property": "optical response and colour of a metal", "method": {"name": "r²SCAN", "program": "dft", "known_error": "In our tests on 21 metals, its reflectance near 633 nm missed the measured one by 4 percentage points in the median, but by 19 to 28 in copper, TiN and AuAl₂, and in an earlier test by 38 in VN."}, "notes": ["The spectrum is that of independent particles, without local fields or spin–orbit coupling. The free electrons' damping isn't calculated, but taken as 0.1 eV. The transitions between bands are smeared by 0.1 eV, and their lifetimes, which would smooth peaks and dips, are left out.", "A reflectance is a flat surface's at normal incidence, and the colour is that of its mirror reflection in daylight. They and ε are means over polarisations. The film is free-standing and has that mean ε, and the sunlight is AM1.5G. The sphere is far smaller than the wavelength, and a value for a range is a mean over photon energy. The dip is the lowest clear local minimum from 390 to 750 nm, and its place is only rough.", "The lowest plasmon is taken as the first energy at which ε₁ rises through zero with an ε₂ under 2, or under 5 if that zero is sharp. The strongest peak of energy loss can lie far higher. Over 8 eV ε₁ often grazes zero, so the plasmon can be many eV wide, and another zero could have counted. Its energy hasn't been tested against measurement."], "structure": {"cell": {"a": 3.053, "b": 4.408, "c": 37.64}, "sites": [["V", "8i", 0, 0, 0.1104], ["V", "8i", 0, 0, 0.2235], ["V", "8i", 0, 0, 0.4426], ["W", "4a", 0, 0, 0], ["Mo", "8i", 0, 0, 0.3331]], "relaxed_in": "r²SCAN", "starting_structure": "a calculated one from the Alexandria database"}, "values": {"unscreened_plasma_energy_of_free_electrons_eV": 6.92, "least_unscreened_plasma_energy_over_polarisations_eV": 6.35, "polarisation_of_plasmon_and_onset": "along a", "lowest_plasmon_eV": 10.92, "interband_onset_eV": null, "reflectance_percent": {"450 nm": 54, "550 nm": 57, "633 nm": 59, "650 nm": 59}, "permittivity_at_633_nm": {"ε1": -1.1, "ε2": 26}, "dip_in_reflectance": {"wavelength_nm": 410, "reflectance_percent": 53}, "interband_ε2": {"0.5 eV": 52, "0.75 eV": 34, "1 eV": 28, "1.25 eV": 25, "1.5 eV": 27, "2 eV": 26, "3 eV": 21, "5 eV": 13}, "plasmonic_quality_−ε1/ε2_at_633_nm": 0.04, "colour_CIELAB": {"L*": 80, "a*": 0, "b*": 3, "C*": 3}, "sunlight_absorbed_by_an_opaque_piece_percent": 35, "daylight_through_a_10_nm_film_percent": 17, "width_of_hyperbolic_range_eV": 0.0, "absorption_of_a_small_sphere_in_water_um2_per_um3": {"400 to 700 nm": 11, "700 to 1350 nm": 4.5}, "mean_interband_ε2_from_800_to_2500_nm": 31}, "ground_state": {"method": "r²SCAN", "program": "dft", "energy_above_hull_meV_per_atom": 30, "magnetic_order": "none"}, "notes_on_the_results": {"notes": ["The free electrons' plasma energy is 6.92 eV (7.5 along a, 6.9 along b and 6.3 along c). The plasmon is given for light polarised along a, where the crystal conducts best. That polarisation's ε₁ first rises through zero at 2.50 eV, but with an ε₂ of 23 that is too damped to count as a plasmon. The lowest zero that is sharp, or has little loss, is the plasmon at 10.92 eV.", "Up to 8 eV, the mean ε₂ of the transitions between bands has a local peak of 28 at 3.6 eV. For light polarised along a, the ε₂ of the transitions between bands is already over 1 at 0.3 eV, the lowest energy that is looked at, so no onset is given. A clear window, in which it stays under 1 just above the plasmon, is looked for only where the plasmon lies under 5 eV.", "At 633 nm, by axis, ε is −2.9 + 28i along a, −0.88 + 23i along b and 0.59 + 29i along c. Depending on the polarisation, it reflects 61% along a, 56% along b and 59% along c, a contrast of 4 points by the unrounded values.", "The absorption of a small sphere of it in water has no strong, clear peak between 0.5 and 5 eV, but rises to 29 μm² per μm³ by 5 eV. The sphere's plasmon needs ε₁ near −3.5 and a small ε₂.", "From 1.88 eV to 2.85 eV, ε₁ is negative for one polarisation and positive for another, and that is the widest of several such stretches. But to count as hyperbolic it has to be larger in size than ε₂ in both, and no such range is 0.05 eV wide. Within that stretch it comes nearest at 2.20 eV, where ε is −2.2 + 25i along a, 1.8 + 23i along b and 0.54 + 29i along c."]}, "run_times": {"this_property": ["r²SCAN single point with independent-particle optics (9 atoms, 480 k-points, 240-point k-mesh for the optics, 148 bands, k·p interpolation between the k-points): 3.1 min on 4 vCPUs (AMD EPYC)."]}}